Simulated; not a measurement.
{"formula": "Ag2MgSnS4", "space_group": "I-4", "property": "vacancy", "of": {"defect": "Sn vacancy", "charge": 0}, "method": {"name": "r²SCAN supercell, relaxed in a fixed cell", "program": "dft", "known_error": "In 25 pure metals the vacancy's energy was 0.3 eV from the measured one on average and up to 1.1 eV off, and five vacancies other than O's in compounds with a gap were 0.2 to 1.1 eV too low; no alloy or metallic compound was checked, and of magnetic compounds only two oxides, whose O vacancies were 0.3 and 0.9 eV too high."}, "notes": ["It is in a supercell of 64 atoms that repeats every 11.7 Å.", "In the compound the chemical potential of Sn is at most its element's, and wherever it is lower, the vacancy costs less by as much.", "Only the neutral defect was calculated, though in a crystal with a gap a charged one may cost less.", "The values leave out spin–orbit coupling.", "The remaining notes are on the crystal's structure and ground state.", "r²SCAN puts Cu's and Ag's filled d levels too high, so such a compound's gap is typically 0.6 to 1.1 eV too narrow, and can close."], "caution": "Some of these results are doubtful; see the notes after them.", "values": {"formation_energy_with_its_atom_put_in_its_element_eV": 4.46, "element_as": "grey Sn (space group Fd-3m)", "change_of_net_moment_muB": 0.0}, "structure": {"cell": {"a": 5.84, "c": 11.214}, "sites": [["Ag", "2a", 0, 0, 0], ["Ag", "2c", 0, 0.5, 0.25], ["Mg", "2b", 0, 0, 0.5], ["Sn", "2d", 0, 0.5, 0.75], ["S", "8g", 0.2306, 0.254, 0.6254]], "relaxed_in": "r²SCAN", "starting_structure": "a calculated one from the Alexandria database"}, "ground_state": {"method": "r²SCAN", "program": "dft", "energy_above_hull_meV_per_atom": 5, "magnetic_order": "none"}, "notes_on_the_results": {"notes": ["With no atom moved, it would take 6.76 eV in a run without spin, and perhaps far less with spin.", "Relaxing moves the nearest atoms: 4 S by 0.55 Å inwards. The distances that shorten by 0.4 Å or more, to under 3.6 Å, are 2 S–S from 3.94 to 2.12 Å and 4 S–S from 3.94 to 3.42 Å.", "The crystal's gap in r²SCAN is 1.26 eV, and the vacancy leaves 4.0 electrons in it, about 0.4 eV above the valence band. Further filled levels lie up to about 0.2 eV above the valence band.", "A learned potential (PET-OMat) gave DFT its first guess. It also pushed the atoms around this vacancy to look for other minima, and the lowest that it reached in that way led DFT to the form that counts. Such a search can miss a still lower one. Five further starting structures for DFT had a new bond or two between the vacancy's anions, or one anion moved into the empty site. Those gave no clearly lower form. Also relaxed: the same site from a starting structure with an anion in the empty site, 0.10 eV higher (its largest move is S's 2.31 Å, its shortest new contact is S–S at 2.10 Å and its highest filled level lies about 0.5 eV above the valence band); the same site from a starting structure with bonded anions, 0.23 eV higher (its largest move is S's 2.04 Å, its shortest new contact is S–S at 2.10 Å and its highest filled level lies about 0.6 eV above the valence band); the same site from a starting structure with bonded anions, 0.95 eV higher (its largest move is S's 1.19 Å, its shortest new contact is S–S at 2.14 Å and its highest filled level lies about 0.4 eV above the valence band); the same site from its first guess, 1.52 eV higher."]}, "run_times": {"this_property": ["The learned potential PET-OMat, relaxations of a supercell with a vacancy (63 atoms, 1 defect position): 47 s on 16 vCPUs (AMD EPYC).", "r²SCAN relaxation in a fixed cell, 9 runs (9 k-points): from 37 s (63 atoms, 9 steps) to 2.6 min (63 atoms, 18 steps) on 16 vCPUs (AMD EPYC), summing to 13 min.", "r²SCAN single point, 19 runs (63 atoms): from 18 s (9 k-points) to 58 s (9 k-points, spin-polarised) on 16 vCPUs (AMD EPYC), summing to 14 min.", "r²SCAN single point, 2 runs (8 atoms): 10 s (72 k-points) and 10 s (128 k-points) on 4 vCPUs (AMD EPYC).", "Together these used 7.2 vCPU-hours.", "Its runs, timed or not, include those on the perfect crystal, but not any shared ones behind its element's energy."]}}